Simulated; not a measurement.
{"formula": "WMnRu2", "space_group": "Fm-3m", "property": "Bader charges", "method": {"name": "r²SCAN, with Bader's analysis of the density", "program": "our DFT code", "known_error": "In our tests on over 100 crystals, our DFT code's and VASP's mean charges of an element differed by 0.01 e in the median, and by about 0.3 e at most, in perchlorates, where our DFT code's match a calculation with all the electrons."}, "notes": ["A Bader charge is not an oxidation state: in a salt it's usually smaller, and in an alloy it also counts how the atoms share the space.", "Our own script averages the atoms' charges, and gives any maximum of the density on a bond between two like atoms of a non-metal or metalloid to those atoms.", "Electrons between the atoms, as in an electride, count as an atom's unless the density has a maximum there.", "The values leave out spin–orbit coupling.", "The remaining notes are on the crystal's structure and ground state.", "r²SCAN can give a metal moments that are too large, or that the real one lacks, and can choose the wrong order."], "values": {"mean_charges_e": {"W": 0.76, "Mn": 0.74, "Ru": -0.75}, "mean_basin_volumes_Å3": {"W": 14.3, "Mn": 10.1, "Ru": 16.5}}, "structure": {"cell": {"a": 6.122}, "sites": [["W", "4a", 0, 0, 0], ["Mn", "4b", 0.5, 0.5, 0.5], ["Ru", "8c", 0.25, 0.25, 0.25]], "relaxed_in": "r²SCAN", "starting_structure": "a calculated one from the Alexandria database"}, "ground_state": {"method": "r²SCAN", "program": "our DFT code", "energy_above_hull_meV_per_atom": 0, "magnetic_order": "ferromagnetic"}, "run_times": {"this_property": ["Our DFT code, r²SCAN single point with Bader charges (4 atoms, 16×16×16 k-mesh, spin-polarised): 63 s on 4 vCPUs (Intel Xeon)."]}}